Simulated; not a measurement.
{"formula": "NbRh3", "space_group": "Pm-3m", "property": "relaxed structure and ground state", "method": {"name": "revPBE", "program": "dft", "in_general": "The crystal is relaxed with density functional theory in a plane-wave PAW code, using revPBE, a GGA functional, with spin. DFT starts from a learned potential's guess (PET-MAD or PET-OMat) where that lies near the starting structure, and from the starting structure too where the guess goes far. A few collinear magnetic orders are tried wherever a moment survives, and the relaxation keeps the starting symmetry unless such an order lowers it. All this is at 0 K, for perfectly ordered crystals, without zero-point energy, spin–orbit coupling, a Hubbard U or long-range dispersion forces."}, "structure": {"cell": {"a": 3.907}, "sites": [["Nb", "1a", 0, 0, 0], ["Rh", "3c", 0, 0.5, 0.5]], "relaxed_in": "revPBE", "starting_structure": "a measured one from the Crystallography Open Database", "before_relaxation": {"space_group": "Pm-3m", "cell": {"a": 3.857}, "sites": [["Nb", "1a", 0, 0, 0], ["Rh", "3c", 0, 0.5, 0.5]]}}, "values": {"volume_Å3_per_atom": 14.91, "density_g_per_cm3": 11.18, "formation_energy_eV_per_atom": -0.529, "band_gap_eV": 0.0, "magnetic_order": "none"}, "measured": ["Measured at an unlisted temperature: a = 3.857 Å (Transactions of the Metallurgical Society of AIME 230, 1250, 1964; COD 1539040). The relaxed volume is 3.9% larger."], "notes_on_the_results": {"notes": ["Relaxed NbRh₃: space group Pm-3m, 4 atoms in the primitive cell, 14.91 Å³ per atom, 11.18 g/cm³", "Neighbours: Nb has 12 Rh at 2.76 Å [cuboctahedron]. Rh has 4 Nb at 2.76 Å and 8 Rh at 2.76 Å [cuboctahedron]. The shortest Nb–Nb distance is 3.91 Å.", "Formation energy: −0.529 eV per atom, from bcc Nb (space group Im-3m) and fcc Rh (space group Fm-3m).", "Magnetism: no moments. No lower state came from starting with parallel spins.", "Band gap (revPBE): none, so it is a metal. The density of states at the Fermi level, averaged over about 0.1 eV, is 0.57 per eV per atom."]}, "run_times": {"this_calculation": ["revPBE single point, 4 runs (4 atoms): from 1 s (9×9×9 k-mesh, light settings) to 7 s (9×9×9 k-mesh, spin-polarised, light settings) on 4 vCPUs, summing to 16 s.", "revPBE relaxation, 2 runs (4 atoms): 10 s (686 k-points, 5 steps) and 24 s (3,456 k-points, 4 steps) on 4 vCPUs.", "revPBE single point with band energies (4 atoms, 686 k-points, bands at 140 k-points): 6 s on 4 vCPUs (Intel Xeon).", "Together these used 3.7 vCPU-minutes."]}}